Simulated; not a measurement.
{"formula": "Rb2KTl3F6", "space_group": "C2/m", "property": "effective masses", "method": {"name": "r²SCAN without spin–orbit coupling or phonons, as the bare bands' conductivity masses, averaged over each edge's carriers at 300 K", "program": "The DFT code and BoltzTraP2 26.3.1"}, "notes": ["A carrier's mass is the harmonic mean over directions.", "The distance to the next band is the least at one k-point, among the states within 0.1 eV of the edge.", "Spin–orbit coupling on its heavy atoms can change the masses markedly.", "Coordinates of k are in the reciprocal axes of the conventional cell.", "The remaining notes are on the crystal's structure and ground state.", "Without spin–orbit coupling, the gap in r²SCAN of a halide of Tl or Pb is typically about 10% too narrow.", "With spin–orbit coupling a gap in r²SCAN is usually too narrow, so it needn't be nearer the real one than the gap without."], "caution": "Some of these results are doubtful; see the notes after them.", "values": {"electron_mass_mₑ": 0.68, "electron_masses_by_direction_mₑ": {"along b": 0.44, "at 28° from the normal to the ab plane": 0.88, "at 7° from [10−1]": 0.97}, "electron_density_of_states_mass_mₑ": 1.0, "effective_density_of_conduction_states_at_300_K_per_cm3": 2.5e+19, "conduction_bottom_at": "zone-boundary point k = (1, 0, −0.5)", "distance_to_the_next_conduction_band_eV": 0.31, "hole_mass_mₑ": 5.0, "hole_masses_by_direction_mₑ": {"along b": 3.2, "at 29° from [101]": 4.2, "at 13° from [10−1]": 20}, "hole_density_of_states_mass_mₑ": 11, "effective_density_of_valence_states_at_300_K_per_cm3": 9.5e+20, "valence_top_at": "near k = (0, 0.4, 0.5)", "distance_to_the_next_valence_band_eV": 0.0}, "structure": {"cell": {"a": 17.201, "b": 3.9, "c": 7.888, "beta": 103.61}, "sites": [["Rb", "4i", 0.333, 0, 0.6738], ["K", "2a", 0, 0, 0], ["Tl", "2c", 0, 0, 0.5], ["Tl", "4i", 0.3372, 0, 0.1651], ["F", "4i", 0.1548, 0, 0.0693], ["F", "4i", 0.1638, 0, 0.575], ["F", "4i", 0.496, 0, 0.2361]], "relaxed_in": "r²SCAN", "starting_structure": "a calculated one from the Alexandria database"}, "ground_state": {"method": "r²SCAN", "program": "dft", "energy_above_hull_meV_per_atom": 29, "magnetic_order": "none"}, "notes_on_the_results": {"notes": ["HSE06 puts the conduction bottom at zone-boundary point k = (0.5, 0.5, −0.5), so the electrons' masses may differ from these."], "on_the_method": {"known_error": "We have no test on bands as narrow as its holes', whose masses depend strongly on the functional, and whose real carriers often hop as small polarons."}}, "run_times": {"this_property": ["r²SCAN single point with band energies, 5 runs (12 atoms, 36 k-points): from 7 s (bands at 69 k-points) to 17 s (bands at 320 k-points) on 16 vCPUs (Intel Xeon), summing to 64 s.", "r²SCAN single point with band energies (12 atoms, 36 k-points, bands at 1 k-point): 11 s on 4 vCPUs (Intel Xeon).", "BoltzTraP2, band interpolation and Boltzmann transport (12 atoms, 5 bands, 570 irreducible k-points): 7 s on 4 vCPUs (Intel Xeon).", "Together these used 18 vCPU-minutes."]}}